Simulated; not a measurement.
{"formula": "HgCdTeS", "space_group": "R3m", "property": "orbital make-up of the electronic states", "method": {"name": "r²SCAN+rVV10, with Löwdin's projections of the states", "program": "our DFT code", "known_error": "In our tests on 61 crystals, our DFT code and VASP agreed within 0.05 eV on a centre and 1 point on a share nine times in ten, but another choice of orbitals often changes a share by 10 to 60% of itself, and typically moves a centre by 0.1 eV, or by 0.3 for an early metal's d and 0.7 for a metal's p."}, "notes": ["Our DFT code projects the states on free atoms' orbitals, made orthogonal by Löwdin's method, and our own script averages over energy, so counts and shares are approximate.", "A shell's centre is the mean energy of the middle 80% of its filled states, over all its element's atoms, and its marks are the means around their 10% and 90% points. Its count includes its share of the bonds, so a formally empty shell has one too.", "In our tests against measurement (in arXiv:1505.05245 and arXiv:2007.11150), r²SCAN put the d states of Zn and Cd 1.6 to 3.2 eV too high.", "Energies are from the Fermi level, and states are counted down to −17 eV. A shell may have gaps between its marks, so its centre is a mean and needn't be a level. Weight in a distant band can pull a mark far out, and the centre too.", "Densities of states are of both spins, and are converged to about 5%, except beside narrow peaks and in dips. Those at the Fermi level are averaged over about 0.1 eV, so beside a steep edge they take in its tail.", "The rest of the states lies in shells that aren't named, such as most elements' outer s, or in no orbital, as between the atoms. Most metals' empty p shells aren't projected on, so their neighbours' counts and shares take in part of that weight.", "These states are calculated without spin–orbit coupling, which would split Hg 5d and Te 5p."], "caution": "The crystal's structure or ground state is in some doubt; see the notes after the results.", "structure": {"cell": {"a": 4.377, "c": 21.51}, "sites": [["Hg", "3a", 0, 0, 0], ["Cd", "3a", 0, 0, 0.482], ["Te", "3a", 0, 0, 0.6137], ["S", "3a", 0, 0, 0.1185]], "relaxed_in": "r²SCAN+rVV10", "starting_structure": "a calculated one from the Alexandria database"}, "values": {"filled_shells": {"Hg 5d": {"electrons_per_atom": 10.0, "centre_eV": -7.13, "lower_mark_eV": -7.4, "upper_mark_eV": -6.0}, "Cd 4d": {"electrons_per_atom": 10.0, "centre_eV": -8.92, "lower_mark_eV": -9.1, "upper_mark_eV": -8.6}, "Te 5s": {"electrons_per_atom": 1.9, "centre_eV": -11.35, "lower_mark_eV": -11.9, "upper_mark_eV": -6.7}, "Te 5p": {"electrons_per_atom": 4.9, "centre_eV": -2.49, "lower_mark_eV": -6.1, "upper_mark_eV": -0.8}, "S 3p": {"electrons_per_atom": 5.1, "centre_eV": -3.28, "lower_mark_eV": -6.1, "upper_mark_eV": -1.8}}, "states_at_the_fermi_level_per_eV_per_atom": 0.006, "mean_states_per_eV_per_atom_in_ranges_from_the_fermi_level": {"−1.5 to 0 eV": 0.36, "−0.3 to 0 eV": 0.12, "0 to 0.3 eV": 0.002, "0 to 1.5 eV": 0.047}, "shares_at_the_fermi_level_percent": {"Te 5p": 84, "Hg 5d": 8, "S 3p": 4, "the rest": 4}, "states_at_the_fermi_level_per_eV_per_atom_of_its_element": {"Hg 5d": 0.002, "Cd 4d": 0.0, "Te 5s": 0.0, "Te 5p": 0.02, "S 3p": 0.001}}, "ground_state": {"method": "r²SCAN+rVV10", "program": "our DFT code", "energy_above_hull_meV_per_atom": 85, "magnetic_order": "none"}, "notes_on_the_results": {"notes": ["Within 1.5 eV of the Fermi level the density of states, per eV and atom and averaged over about 0.1 eV, is highest (0.68) at the lower end of that range. Within 1.5 eV of the Fermi level it is lowest (0.003) at +0.15 eV.", "The remaining notes are on the crystal's structure and ground state.", "The ground state's bands, in r²SCAN+rVV10, touch or overlap only slightly, and that functional can close a real gap."]}, "run_times": {"this_property": ["Our DFT code, r²SCAN+rVV10 single point with density of states (4 atoms, 10×10×10 k-mesh, 18×18×18 k-mesh for the density of states): 22 s on 16 vCPUs (AMD EPYC)."]}}